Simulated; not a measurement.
{"material": "amorphous Zr₀.₆Hf₀.₄O₂ on SiGe", "family": "amorphous insulators on silicon, germanium and other cubic channels", "design": {"channel": "SiGe", "host": "Zr", "guest": "Hf", "share": 0.4, "nitrogen": 0}, "what": "one cell of amorphous Zr₀.₆Hf₀.₄O₂", "formula": "Hf13Zr20O66", "method": "Quenched from the melt with the learned potential PET-MAD, which also gave the vibrations, and relaxed with its cell in r²SCAN (our DFT code). The gap with vibrations is from one snapshot, so its difference from the gap at rest is noisy. A gap is at Γ. It passes over one filled level for every 20 anions, and up to as many empty ones that are spread over fewer than ten atoms. The optical permittivity is from r²SCAN in VASP.", "check_against_measurements": {"summary": "This method failed its check, against internal photoemission from one group on 12 channels and photoemission from seven groups on silicon. Between channels, a change in the insulator's conduction edge over the channel's valence edge was 0.68 eV off (root mean square), where 0.5 was allowed and predicting no change gives 0.70. A change of insulator was 0.69 eV off for electrons, against 0.64, and 0.87 for holes, against 0.92. Without silica, both were about twice as far off as predicting no change. Against internal photoemission, the conduction edges of insulators other than silica lay 0.5 eV too low on silicon, on average, and 0.5 eV too high on germanium. Barriers for holes were 0.7 eV too high on average, and Al₂O₃'s and HfO₂'s on silicon 0.9 to 2.3 eV too high. Nine of the alloy channels weren't compared, SiGe among them. The channel's gap, which the barrier for electrons subtracts, is unchecked, as are the density, the permittivity and the bonds.", "properties": {}}, "caveats": ["By our own rule, a cell is partly crystallised if its cations' strongest Bragg peak is over half a perfect crystal's. Glassy ones have 0.15 to 0.4 of it, and some lie between.", "The hybrid's gaps of these glasses can miss those of real films by about 2 eV either way. Silica's is 9.9 eV against a measured 8.9 (Afanas'ev and Stesmans, 2000)."], "quench_ps": 14.1, "partly_crystallised": false, "density_g_cm3": 6.916, "optical_permittivity_zz": 4.466, "gap_ev": {"r2scan": 4.191, "hse06": 5.279, "dielectric_dependent_pbe0": 5.797, "dielectric_dependent_pbe0_with_vibrations": 5.597}, "cations": {"Hf": {"anions_around": 6.462, "median_bond_angstrom": 2.12}, "Zr": {"anions_around": 6.45, "median_bond_angstrom": 2.124}}, "largest_force_left_ev_angstrom": 0.02, "structure_from_learned_potential": {"lattice_angstrom": [[10.77, 0.0, 0.0], [0.0, 10.77, 0.0], [0.0, 0.0, 10.77]], "sites_fractional": [["O", 0.2496, 0.3451, 0.4935], ["Zr", 0.8268, 0.5769, 0.7487], ["O", 0.866, 0.3544, 0.0983], ["O", 0.1378, 0.2908, 0.1671], ["Zr", 0.5187, 0.2356, 0.2744], ["Zr", 0.0373, 0.7822, 0.8169], ["O", 0.0426, 0.31, 0.3955], ["Zr", 0.0508, 0.8912, 0.1127], ["O", 0.4634, 0.2016, 0.9464], ["O", 0.5984, 0.6797, 0.3457], ["Hf", 0.2284, 0.2569, 0.3307], ["O", 0.1208, 0.0662, 0.0779], ["O", 0.8735, 0.1185, 0.0338], ["O", 0.4731, 0.6875, 0.1184], ["O", 0.1483, 0.8399, 0.266], ["Hf", 0.897, 0.8082, 0.5408], ["Hf", 0.5778, 0.0938, 0.8415], ["Zr", 0.024, 0.237, 0.0168], ["O", 0.5887, 0.9429, 0.5668], ["Zr", 0.5743, 0.5915, 0.966], ["O", 0.6217, 0.4257, 0.5948], ["O", 0.6143, 0.0782, 0.3254], ["O", 0.4926, 0.7673, 0.8902], ["Hf", 0.4357, 0.0689, 0.5843], ["O", 0.9432, 0.8936, 0.9472], ["O", 0.4571, 0.9674, 0.7625], ["O", 0.0101, 0.1604, 0.8406], ["O", 0.3991, 0.5534, 0.45], ["O", 0.9414, 0.7072, 0.3896], ["O", 0.1648, 0.3612, 0.7351], ["O", 0.7652, 0.4936, 0.9368], ["O", 0.9588, 0.7109, 0.1406], ["Hf", 0.1788, 0.1622, 0.7357], ["O", 0.0593, 0.4434, 0.9923], ["O", 0.1633, 0.8023, 0.974], ["O", 0.3329, 0.4985, 0.973], ["O", 0.6534, 0.2274, 0.1447], ["O", 0.2499, 0.0283, 0.5983], ["O", 0.6533, 0.8849, 0.2145], ["Zr", 0.2111, 0.4617, 0.1107], ["Zr", 0.3633, 0.3667, 0.8431], ["Hf", 0.1155, 0.6563, 0.3373], ["Hf", 0.9015, 0.3762, 0.2897], ["O", 0.8203, 0.1417, 0.5644], ["O", 0.7051, 0.7118, 0.0591], ["O", 0.562, 0.4098, 0.36], ["Zr", 0.0728, 0.3903, 0.582], ["O", 0.3568, 0.3828, 0.2345], ["Zr", 0.5765, 0.8899, 0.3925], ["Zr", 0.5882, 0.8108, 0.715], ["O", 0.9448, 0.9116, 0.7122], ["O", 0.128, 0.5514, 0.5022], ["O", 0.8857, 0.4075, 0.693], ["O", 0.3979, 0.9546, 0.4187], ["O", 0.4335, 0.2097, 0.448], ["O", 0.146, 0.0951, 0.3525], ["O", 0.5826, 0.1736, 0.6674], ["Zr", 0.2975, 0.6425, 0.5974], ["Hf", 0.5602, 0.8487, 0.0592], ["O", 0.3601, 0.2219, 0.7002], ["O", 0.0403, 0.5044, 0.2313], ["O", 0.6471, 0.0136, 0.0122], ["Hf", 0.4581, 0.5556, 0.2559], ["O", 0.4498, 0.7411, 0.62], ["O", 0.2194, 0.7566, 0.4704], ["O", 0.8185, 0.3923, 0.4574], ["O", 0.94, 0.6413, 0.8898], ["Hf", 0.2086, 0.937, 0.4296], ["Zr", 0.7416, 0.2818, 0.6437], ["O", 0.2173, 0.7495, 0.7432], ["O", 0.7967, 0.5458, 0.2656], ["O", 0.0154, 0.9421, 0.4781], ["O", 0.2251, 0.254, 0.9362], ["O", 0.3614, 0.1495, 0.2111], ["Zr", 0.6933, 0.5344, 0.4463], ["O", 0.8862, 0.9258, 0.2062], ["Zr", 0.868, 0.0313, 0.8535], ["O", 0.7644, 0.8573, 0.4179], ["Zr", 0.3155, 0.8558, 0.8719], ["O", 0.7479, 0.6669, 0.5799], ["O", 0.55, 0.4175, 0.8727], ["O", 0.5767, 0.4653, 0.1105], ["O", 0.2369, 0.0216, 0.8571], ["O", 0.3926, 0.9399, 0.0351], ["Zr", 0.3032, 0.1098, 0.0361], ["Hf", 0.8002, 0.7505, 0.2461], ["Zr", 0.4329, 0.3875, 0.5346], ["Hf", 0.6778, 0.3369, 0.9966], ["O", 0.9685, 0.6776, 0.6645], ["Hf", 0.7538, 0.0624, 0.1794], ["O", 0.7046, 0.953, 0.7889], ["O", 0.3715, 0.4856, 0.6881], ["O", 0.6658, 0.6579, 0.7995], ["O", 0.8647, 0.1808, 0.2916], ["O", 0.2662, 0.6006, 0.2288], ["Zr", 0.9651, 0.1228, 0.4472], ["O", 0.059, 0.1941, 0.5957], ["Zr", 0.9141, 0.5466, 0.0544], ["O", 0.7336, 0.217, 0.846]]}, "structure_after_r2scan": {"lattice_angstrom": [[10.567, 0.182, 0.03], [0.182, 10.656, -0.17], [0.03, -0.17, 11.096]], "sites_fractional": [["O", 0.2405, 0.3185, 0.4965], ["Zr", 0.8321, 0.578, 0.7432], ["O", 0.8554, 0.3763, 0.1066], ["O", 0.1098, 0.3009, 0.1814], ["Zr", 0.5153, 0.2421, 0.2845], ["Zr", 0.0455, 0.7825, 0.8215], ["O", 0.0153, 0.3241, 0.4098], ["Zr", 0.0707, 0.891, 0.116], ["O", 0.4507, 0.189, 0.9393], ["O", 0.5545, 0.6822, 0.3474], ["Hf", 0.2134, 0.2615, 0.3248], ["O", 0.1226, 0.0717, 0.0799], ["O", 0.8601, 0.1492, 0.037], ["O", 0.4881, 0.6885, 0.0998], ["O", 0.156, 0.8362, 0.2741], ["Hf", 0.902, 0.8161, 0.5539], ["Hf", 0.5713, 0.0758, 0.8422], ["Zr", 0.0206, 0.2531, 0.0228], ["O", 0.5818, 0.9253, 0.5557], ["Zr", 0.5602, 0.5726, 0.9352], ["O", 0.6055, 0.4011, 0.5927], ["O", 0.6139, 0.0656, 0.3074], ["O", 0.4991, 0.76, 0.8752], ["Hf", 0.4354, 0.0546, 0.5827], ["O", 0.9522, 0.8992, 0.9578], ["O", 0.4558, 0.9541, 0.7505], ["O", 0.0077, 0.1597, 0.8519], ["O", 0.4093, 0.5112, 0.4798], ["O", 0.9661, 0.717, 0.4032], ["O", 0.15, 0.3456, 0.7447], ["O", 0.7791, 0.4659, 0.906], ["O", 0.9727, 0.7239, 0.1268], ["Hf", 0.1615, 0.1506, 0.7295], ["O", 0.0502, 0.4571, 0.0071], ["O", 0.1773, 0.8053, 0.9739], ["O", 0.3443, 0.5015, 0.9851], ["O", 0.6302, 0.2218, 0.1378], ["O", 0.2455, 0.0214, 0.5992], ["O", 0.6776, 0.8595, 0.2022], ["Zr", 0.2038, 0.4639, 0.1147], ["Zr", 0.3543, 0.3566, 0.8606], ["Hf", 0.1436, 0.6507, 0.3547], ["Hf", 0.8866, 0.4125, 0.2953], ["O", 0.7982, 0.1635, 0.5488], ["O", 0.7131, 0.6912, 0.9976], ["O", 0.5787, 0.4211, 0.3291], ["Zr", 0.0697, 0.3885, 0.5877], ["O", 0.3549, 0.3793, 0.2342], ["Zr", 0.5781, 0.8876, 0.3768], ["Zr", 0.5982, 0.7949, 0.7033], ["O", 0.9571, 0.9192, 0.7237], ["O", 0.1505, 0.5461, 0.5142], ["O", 0.8791, 0.4093, 0.6673], ["O", 0.3951, 0.9584, 0.4142], ["O", 0.4615, 0.203, 0.4608], ["O", 0.1369, 0.1008, 0.3544], ["O", 0.5746, 0.1575, 0.6791], ["Zr", 0.3059, 0.6353, 0.6045], ["Hf", 0.591, 0.8314, 0.0438], ["O", 0.3484, 0.2159, 0.7031], ["O", 0.0541, 0.5136, 0.2598], ["O", 0.6768, 0.0024, 0.0016], ["Hf", 0.4742, 0.5532, 0.224], ["O", 0.4823, 0.6986, 0.5967], ["O", 0.2352, 0.761, 0.4836], ["O", 0.7923, 0.4885, 0.4343], ["O", 0.9404, 0.6462, 0.8812], ["Hf", 0.2026, 0.9394, 0.4309], ["Zr", 0.7263, 0.2756, 0.6683], ["O", 0.2311, 0.7517, 0.7469], ["O", 0.8059, 0.5879, 0.2188], ["O", 0.0078, 0.9549, 0.484], ["O", 0.2255, 0.2793, 0.9802], ["O", 0.3529, 0.1492, 0.2198], ["Zr", 0.6166, 0.5528, 0.4775], ["O", 0.9077, 0.9506, 0.2174], ["Zr", 0.8629, 0.0287, 0.8693], ["O", 0.768, 0.8559, 0.4196], ["Zr", 0.3259, 0.8615, 0.8729], ["O", 0.7479, 0.7038, 0.6018], ["O", 0.5486, 0.3889, 0.8675], ["O", 0.5918, 0.4666, 0.0882], ["O", 0.2416, 0.0326, 0.8625], ["O", 0.4192, 0.9466, 0.0224], ["Zr", 0.3081, 0.1105, 0.0435], ["Hf", 0.8462, 0.7662, 0.2654], ["Zr", 0.4124, 0.3541, 0.5761], ["Hf", 0.697, 0.3232, 0.0015], ["O", 0.9801, 0.6808, 0.6638], ["Hf", 0.7563, 0.0683, 0.1772], ["O", 0.7092, 0.9356, 0.7831], ["O", 0.3551, 0.4819, 0.7155], ["O", 0.6466, 0.6129, 0.7714], ["O", 0.8438, 0.2059, 0.2921], ["O", 0.281, 0.6052, 0.2263], ["Zr", 0.9491, 0.1356, 0.4376], ["O", 0.043, 0.1927, 0.5942], ["Zr", 0.8798, 0.5677, 0.0435], ["O", 0.7297, 0.1968, 0.8459]]}, "run_times": ["r²SCAN and HSE06 on the channel's crystal in our DFT code (8 atoms): 40 s on 16 vCPUs (AMD EPYC).", "melt, quench and vibrations of the glass with PET-MAD, 6 runs (99 atoms): 1,718 to 1,877 s each on 4 vCPUs (AMD EPYC).", "r²SCAN relaxation of the glass in our DFT code, 6 runs (99 atoms): 141 to 843 s each on 16 vCPUs (AMD EPYC, Intel Xeon).", "levels of the glass in our DFT code, once with HSE06 and twice with dielectric-dependent PBE0, 6 runs (99 atoms): 269 to 452 s each on 16 vCPUs (AMD EPYC).", "melt and quench of the insulator on the channel with PET-MAD, 10 runs (224 atoms): 960 to 1,468 s each on 16 vCPUs (AMD EPYC).", "r²SCAN relaxation of the stack in our DFT code, 10 runs (224 atoms): 193 to 533 s each on 16 vCPUs (AMD EPYC, Intel Xeon)."]}